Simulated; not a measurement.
{"formula": "Ni2SnSe3", "space_group": "R-3m", "property": "plasma frequency and Fermi velocity", "method": {"name": "r²SCAN+rVV10", "program": "The DFT code and BoltzTraP2 26.3.1", "known_error": "In our tests on 28 metals, its plasma frequencies missed the measured ones by 13% in the median and were mostly too high, most of all in the magnets Fe and FeSn, at 1.7 and 2.6 times the measured."}, "notes": ["BoltzTraP2 interpolated the bands from 1834 irreducible k-points. The sums over the Fermi surface are at 300 K, without spin–orbit coupling. The plasma frequency is Drude's, unscreened. All electrons are taken to have one mean free path λ, which isn't calculated. Correlations that make electrons heavier are left out."], "caution": "The crystal's structure or ground state is in some doubt; see the notes after the results.", "structure": {"cell": {"a": 6.91, "c": 16.753}, "sites": [["Ni", "3a", 0, 0, 0], ["Ni", "9e", 0.5, 0, 0], ["Sn", "6c", 0, 0, 0.2244], ["Se", "18h", 0.1659, 0.8341, 0.5914]], "relaxed_in": "r²SCAN+rVV10", "starting_structure": "a calculated one from the Alexandria database"}, "values": {"plasma_frequency_eV": 3.53, "rms_fermi_velocity_1e5_m_per_s": 4.68, "resistivity_times_mean_free_path_1e-16_ohm_m2": 19.9, "lowest_plasma_frequency_eV": 3.43, "highest_plasma_frequency_eV": 3.74, "resistivity_times_mean_free_path_along_best_axis_1e-16_ohm_m2": 19.1, "resistivity_times_mean_free_path_along_worst_axis_1e-16_ohm_m2": 20.3}, "ground_state": {"method": "r²SCAN+rVV10", "program": "dft", "energy_above_hull_meV_per_atom": 94, "magnetic_order": "none"}, "notes_on_the_results": {"notes": ["The plasma frequency is 3.43 eV in the ab plane and 3.74 along c, with a root mean square of 3.53. On their own k-mesh, these sums have 0.42 states per eV and atom at the Fermi level.", "The resistivity times λ is 20.3 × 10⁻¹⁶ Ω m² in the ab plane and 19.1 along c, with a harmonic mean of 19.9.", "The remaining notes are on the crystal's structure and ground state.", "Another structure of this formula, one from Alexandria in space group P-3m1, lies 61 meV per atom below the crystal."]}, "run_times": {"this_property": ["r²SCAN+rVV10 single point with band energies, 10 runs (12 atoms, 6×6×6 k-mesh): from 6 s (bands at 44 k-points) to 30 s (bands at 917 k-points) on 16 vCPUs (AMD EPYC), summing to 3.0 min.", "BoltzTraP2, band interpolation and Boltzmann transport, 5 runs (12 atoms, 4 bands): from 4 s (44 irreducible k-points) to 20 s (1,834 irreducible k-points) on 4 vCPUs (AMD EPYC), summing to 38 s.", "Together these used 50 vCPU-minutes."]}}